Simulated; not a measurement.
{"formula": "Sr2Ag3Ga5", "space_group": "Ibam", "property": "Bader charges", "method": {"name": "r²SCAN, with Bader's analysis of the density", "program": "our DFT code", "known_error": "In our tests on over 100 crystals, our DFT code's and VASP's mean charges of an element differed by 0.01 e in the median, and by about 0.3 e at most, in perchlorates, where our DFT code's match a calculation with all the electrons."}, "notes": ["Sites are numbered by element in the order of the structure's list, and are given only where an element's atoms differ by 0.05 e or more.", "A Bader charge is not an oxidation state: in a salt it's usually smaller, and in an alloy it also counts how the atoms share the space.", "Our own script averages the atoms' charges, and gives any maximum of the density on a bond between two like atoms of a non-metal or metalloid to those atoms.", "Electrons between the atoms, as in an electride, count as an atom's unless the density has a maximum there."], "structure": {"cell": {"a": 10.973, "b": 12.568, "c": 6.247}, "sites": [["Sr", "8j", 0.2452, 0.3747, 0], ["Ag", "4a", 0, 0, 0.25], ["Ag", "8j", 0.1264, 0.6287, 0], ["Ga", "4b", 0.5, 0, 0.25], ["Ga", "8g", 0, 0.2399, 0.25], ["Ga", "8j", 0.1362, 0.1253, 0]], "relaxed_in": "r²SCAN", "starting_structure": "a calculated one from the Alexandria database"}, "values": {"mean_charges_e": {"Sr": 1.4, "Ag": -0.65, "Ga": -0.17}, "charges_of_unlike_sites_e": {"Ag1": -0.45, "Ag2": -0.75, "Ga1": -0.02, "Ga2": -0.14, "Ga3": -0.27}, "mean_basin_volumes_Å3": {"Sr": 19.5, "Ag": 24.1, "Ga": 20.8}}, "ground_state": {"method": "r²SCAN", "program": "our DFT code", "energy_above_hull_meV_per_atom": 27, "magnetic_order": "none"}, "run_times": {"this_property": ["Our DFT code, r²SCAN single point with Bader charges (20 atoms, 256 k-points): 24 s on 16 vCPUs (AMD EPYC)."]}}